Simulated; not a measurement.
{"formula": "VZn2In", "space_group": "P4/mmm", "property": "orbital make-up of the electronic states", "method": {"name": "r²SCAN, with Löwdin's projections of the states", "program": "our DFT code", "known_error": "In our tests on 61 crystals, our DFT code and VASP agreed within 0.05 eV on a centre and 1 point on a share nine times in ten, but another choice of orbitals often changes a share by 10 to 60% of itself, and typically moves a centre by 0.1 eV, or by 0.3 for an early metal's d and 0.7 for a metal's p."}, "notes": ["Our DFT code projects the states on free atoms' orbitals, made orthogonal by Löwdin's method, and our own script averages over energy, so counts and shares are approximate.", "A shell's centre is the mean energy of the middle 80% of its filled states, over all its element's atoms, and its marks are the means around their 10% and 90% points. Its count includes its share of the bonds, so a formally empty shell has one too.", "In our tests against measurement (in arXiv:1505.05245 and arXiv:2007.11150), r²SCAN put the d states of Zn and Cd 1.6 to 3.2 eV too high.", "Energies are from the Fermi level, and states are counted down to −17 eV. A shell may have gaps between its marks, so its centre is a mean and needn't be a level. Weight in a distant band can pull a mark far out, and the centre too.", "Densities of states are of both spins, and are converged to about 5%, except beside narrow peaks and in dips. Those at the Fermi level are averaged over about 0.1 eV, so beside a steep edge they take in its tail.", "The rest of the states lies in shells that aren't named, such as most elements' outer s, or in no orbital, as between the atoms. Most metals' empty p shells aren't projected on, so their neighbours' counts and shares take in part of that weight.", "These states are calculated without spin–orbit coupling, which would split In 5p.", "The remaining notes are on the crystal's structure and ground state.", "r²SCAN can give a metal moments that are too large, or that the real one lacks, and can choose the wrong order."], "values": {"filled_shells": {"V 3d": {"electrons_per_atom": 4.2, "centre_eV": -1.61, "lower_mark_eV": -4.0, "upper_mark_eV": -0.5}, "Zn 3d": {"electrons_per_atom": 10.0, "centre_eV": -7.75, "lower_mark_eV": -8.1, "upper_mark_eV": -7.4}, "In 5s": {"electrons_per_atom": 1.4, "centre_eV": -6.59, "lower_mark_eV": -9.5, "upper_mark_eV": -2.9}, "In 5p": {"electrons_per_atom": 3.1, "centre_eV": -3.81, "lower_mark_eV": -7.9, "upper_mark_eV": -1.0}}, "states_at_the_fermi_level_per_eV_per_atom": 0.33, "mean_states_per_eV_per_atom_in_ranges_from_the_fermi_level": {"−1.5 to 0 eV": 0.54, "−0.3 to 0 eV": 0.28, "0 to 0.3 eV": 0.41, "0 to 1.5 eV": 0.58}, "shares_at_the_fermi_level_percent": {"V 3d": 68, "In 5p": 18, "In 5s": 2, "Zn 3d": 1, "the rest": 12}, "states_at_the_fermi_level_per_eV_per_atom_of_its_element": {"V 3d": 0.91, "Zn 3d": 0.009, "In 5s": 0.021, "In 5p": 0.24}}, "structure": {"cell": {"a": 4.02, "c": 3.95}, "sites": [["V", "1a", 0, 0, 0], ["Zn", "2e", 0, 0.5, 0.5], ["In", "1c", 0.5, 0.5, 0]], "relaxed_in": "r²SCAN", "starting_structure": "a calculated one from the Alexandria database"}, "ground_state": {"method": "r²SCAN", "program": "our DFT code", "energy_above_hull_meV_per_atom": 80, "magnetic_order": "antiferromagnetic"}, "notes_on_the_results": {"notes": ["Within 1.5 eV of the Fermi level the density of states, per eV and atom and averaged over about 0.1 eV, is highest (0.88) at −1.40 eV. It stays above half of that from −2.43 to −0.58 eV, which reaches beyond those 1.5 eV. Within 1.5 eV of the Fermi level it is lowest (0.27) at −0.20 eV."]}, "run_times": {"this_property": ["Our DFT code, r²SCAN single point with density of states (8 atoms, 324 k-points, 2,448-point k-mesh for the density of states, spin-polarised): 28 s on 16 vCPUs (AMD EPYC)."]}}